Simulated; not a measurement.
{"material": "amorphous SiO₂/largely crystalline HfO₂ with an oxide layer of 75% Pb and 25% Sm", "family": "dipole layers between amorphous silica and largely crystalline hafnia", "design": {"dopant": "Pb", "codopant": "Sm", "share": 25}, "added_cations_1e14_per_cm2": {"Pb": 5.44, "Sm": 1.81}, "method": "Learned potentials made this structure. NEP89 quenched the two films, and PET-MAD relaxed them, and then, with every mass set to 25 u, melted the middle of the stack at 5000 K, held it at 3200 K for 4.5 ps, cooled it to 1400 K in 9 ps and then to 100 K, and relaxed it. r²SCAN in our DFT code at 500 eV (PAW, Γ point, dipole correction) then relaxed it for up to 12 steps, towards 0.12 eV/Å. Atoms tagged 0 stayed where the potentials put them, and those tagged 2 moved as one body. The undoped stacks' and crystalline oxides' values were calculated beforehand in our DFT code, with the same PAW files. A threshold shift is the vacuum step of a blank, which is the same stack with a layer of HfO₂, less this stack's. The learned potential is poor for open 4f shells, so it melted Y in place of Sm, and only the DFT relaxation tells the two apart. There Sm is trivalent, with its 4f electrons held in the core, so their levels are left out of the gap.", "check_against_measurements": "This method missed its check: for six elements, differences between mean shifts were 0.32 V off, where 0.25 was allowed and predicting no change gives 0.44. That supports a large change's direction, and not its size. The other quantities are unchecked. No measured shift was compared for Pb. No measured shift was compared for Sm.", "limits": "There is no silicon channel, gate metal or fixed charge, and the layer was put at the interface by hand. The potentials have no explicit long-range electrostatics. PET-MAD's energies favour large dipoles more than r²SCAN's do, so it probably exaggerates differences between layers. The slab's free faces can set its gap. The melt's height is fixed by an assumed volume for each oxide, which the added thickness mostly repeats.", "note": "This is one small glass. Its step scatters from glass to glass by 0.6 to 1.2 V, depending on the layer, so only the mean of many is a prediction. A state's shares are as our DFT code divides it among the atoms, and another division would give other shares.", "caution": "Some of these results are doubtful; see the notes after them.", "zero_of_the_shifts": "The blank only adds HfO₂ to HfO₂, which should shift nothing, yet its vacuum step lies 0.26 ± 0.05 V from that of the stack with no layer, for an unknown cause. So the zero of these shifts is unsure by about that much, and those from the blank were mostly more negative than the measured ones.", "threshold_shift_of_all_cells_V": {"mean": -0.701, "standard_error": 0.072, "cells": 126, "mean_from_the_stack_with_no_layer": -0.436}, "r2SCAN": {"vacuum_step_hafnia_less_silica_eV": 0.245, "slab_gap_eV": 3.873, "highest_filled_state_shares": {"O": 0.95, "Si": 0.0, "Hf": 0.05, "Pb": 0.0, "Sm": 0.0}, "lowest_empty_state_shares": {"O": 0.43, "Si": 0.05, "Hf": 0.01, "Pb": 0.51, "Sm": 0.0}, "threshold_shift_V": -2.067, "largest_force_left_eV_per_angstrom": 0.088, "dopants": {"Pb": {"effective_coordination_number": 3.58, "oxygen_bond_angstrom": 2.375, "share_of_its_oxygens_on_Si": 0.65, "share_of_its_oxygens_on_Hf": 0.6}, "Sm": {"effective_coordination_number": 5.25, "oxygen_bond_angstrom": 2.348, "share_of_its_oxygens_on_Si": 0.2, "share_of_its_oxygens_on_Hf": 0.9}}, "Si_O_Si_bridges": 41, "oxygens_on_one_Si": 14, "O_O_bonds": 0}, "structure_from_the_learned_potentials": {"cell_angstrom": [10.5, 10.5, 30.0], "elements": "O O Si O O O O O O Si Si Si Si O O Si O Si O O O Si Si O O Si O O Si O O O O Si O Si Si O O Si O O O O O O O O Si O O O Si O O O O Si Si Si Si O Si Si O O O O O Si O O Hf O O Hf O Hf Hf O O O Hf Hf O O Hf O Hf O Hf O O O Hf O Hf O O O O O Hf O O O O O O O O O O O O O O O O Hf O O Hf Hf O O O Hf O O Hf Hf O O O Hf O O Hf Hf O Hf Hf Hf Pb Pb O O Pb O Pb Pb Sm Pb O O O O Sm O O", "tags": "11001001010010001110111011101010100111100110100101100101011000010011101021212121212121112222221211111221222211121111211111121122221122221221212211111111111111111", "positions_angstrom": [[3.136, 4.109, 10.14], [4.47, 8.418, 10.065], [0.344, 5.976, 6.371], [9.718, 9.804, 5.559], [5.044, 2.147, 10.392], [4.152, 6.838, 8.058], [7.251, 0.693, 5.444], [9.168, 6.974, 11.238], [0.529, 8.757, 7.678], [5.897, 0.868, 10.955], [0.458, 9.596, 9.05], [3.5, 6.407, 6.631], [5.648, 7.0, 13.726], [6.832, 5.11, 6.921], [0.654, 3.058, 8.102], [5.507, 4.121, 6.789], [6.694, 10.455, 9.889], [9.337, 8.567, 11.364], [8.218, 5.461, 9.398], [6.113, 8.684, 8.063], [0.187, 8.785, 12.305], [4.067, 2.986, 9.346], [9.31, 5.446, 10.675], [4.323, 5.068, 6.174], [8.661, 4.429, 11.76], [1.656, 9.396, 11.837], [6.241, 7.61, 15.074], [5.189, 3.599, 8.297], [1.375, 1.988, 9.033], [5.562, 2.706, 5.917], [4.065, 6.607, 13.918], [8.28, 10.356, 7.647], [7.09, 1.362, 11.919], [6.818, 10.139, 8.33], [4.544, 0.043, 5.527], [1.095, 1.498, 16.998], [6.304, 4.297, 14.449], [4.807, 10.405, 11.723], [9.612, 9.19, 9.88], [5.759, 1.071, 6.081], [3.595, 9.379, 7.678], [5.622, 7.913, 12.366], [0.383, 5.045, 10.356], [9.48, 6.137, 7.3], [5.385, 4.908, 15.633], [8.721, 3.647, 7.651], [3.735, 7.748, 5.669], [1.63, 9.404, 10.196], [0.486, 8.895, 6.044], [1.176, 2.505, 10.555], [1.739, 4.28, 12.506], [1.92, 6.02, 6.848], [4.563, 8.34, 8.482], [9.244, 0.818, 13.455], [1.916, 9.595, 5.599], [2.986, 1.949, 8.697], [0.292, 7.362, 5.474], [4.498, 8.787, 11.617], [7.807, 0.259, 12.978], [8.717, 0.44, 6.176], [3.476, 9.358, 6.049], [0.119, 4.393, 5.892], [10.071, 3.192, 6.886], [1.615, 4.054, 10.946], [9.642, 1.796, 6.174], [0.574, 0.648, 8.674], [3.002, 8.547, 12.197], [1.67, 0.209, 12.768], [6.684, 0.005, 14.055], [8.234, 5.179, 7.788], [8.16, 9.355, 12.12], [5.866, 0.78, 7.677], [6.677, 5.909, 23.03], [8.349, 2.966, 19.322], [4.928, 7.022, 22.739], [4.931, 10.284, 20.328], [6.676, 4.536, 24.502], [3.106, 7.853, 15.261], [1.43, 3.245, 24.13], [3.162, 6.063, 20.974], [3.179, 4.536, 24.501], [6.731, 0.591, 20.915], [8.428, 8.495, 24.126], [0.635, 5.917, 17.022], [1.431, 9.75, 22.543], [9.202, 9.528, 15.739], [9.818, 1.691, 19.337], [4.706, 1.128, 18.883], [3.177, 5.909, 23.027], [3.177, 9.786, 24.502], [10.178, 0.662, 23.026], [10.178, 4.538, 24.502], [3.178, 2.095, 24.556], [6.678, 7.345, 24.555], [2.844, 1.865, 19.179], [1.429, 4.5, 22.546], [0.105, 10.052, 14.454], [10.362, 5.649, 20.887], [2.147, 6.094, 15.726], [4.859, 5.957, 18.837], [8.973, 7.922, 19.778], [8.426, 4.5, 22.547], [8.428, 3.245, 24.129], [1.661, 5.352, 18.561], [10.178, 2.097, 24.554], [3.177, 7.345, 24.552], [4.928, 1.774, 22.739], [10.178, 7.348, 24.554], [8.676, 10.371, 18.65], [6.732, 4.669, 17.9], [0.962, 2.78, 19.904], [8.426, 9.75, 22.542], [1.343, 8.612, 14.825], [9.916, 0.361, 20.879], [6.692, 5.803, 20.783], [3.743, 8.664, 19.91], [8.427, 7.025, 22.738], [1.131, 0.927, 15.484], [3.54, 3.556, 19.917], [8.144, 9.639, 20.48], [6.294, 8.643, 20.237], [4.254, 7.675, 16.861], [5.797, 6.385, 17.043], [6.678, 0.659, 23.029], [1.218, 0.529, 18.364], [3.067, 0.567, 20.85], [10.177, 9.788, 24.495], [1.429, 8.495, 24.126], [4.928, 9.747, 22.545], [1.429, 1.777, 22.739], [8.681, 5.978, 19.949], [8.991, 8.679, 17.506], [4.929, 4.498, 22.544], [6.679, 2.095, 24.555], [6.678, 9.786, 24.501], [4.928, 8.493, 24.128], [10.177, 4.632, 15.803], [8.428, 1.776, 22.738], [3.178, 0.66, 23.03], [1.742, 4.655, 20.334], [1.428, 7.025, 22.737], [4.856, 7.088, 20.387], [10.177, 5.91, 23.03], [4.929, 3.244, 24.128], [6.358, 4.344, 11.458], [3.06, 4.455, 14.508], [4.029, 9.651, 14.866], [0.216, 7.804, 17.439], [3.488, 0.999, 13.923], [10.104, 2.123, 17.292], [1.486, 9.068, 20.241], [9.785, 3.479, 13.753], [8.558, 3.792, 17.101], [6.036, 9.716, 15.97], [7.685, 3.671, 14.972], [7.384, 7.531, 17.464], [6.578, 5.669, 13.429], [5.478, 3.408, 13.383], [5.775, 3.99, 19.65], [2.385, 2.439, 17.236], [9.38, 5.483, 18.222]]}, "structure_after_r2SCAN": {"cell_angstrom": [10.5, 10.5, 30.0], "elements": "O O Si O O O O O O Si Si Si Si O O Si O Si O O O Si Si O O Si O O Si O O O O Si O Si Si O O Si O O O O O O O O Si O O O Si O O O O Si Si Si Si O Si Si O O O O O Si O O Hf O O Hf O Hf Hf O O O Hf Hf O O Hf O Hf O Hf O O O Hf O Hf O O O O O Hf O O O O O O O O O O O O O O O O Hf O O Hf Hf O O O Hf O O Hf Hf O O O Hf O O Hf Hf O Hf Hf Hf Pb Pb O O Pb O Pb Pb Sm Pb O O O O Sm O O", "tags": "11001001010010001110111011101010100111100110100101100101011000010011101021212121212121112222221211111221222211121111211111121122221122221221212211111111111111111", "positions_angstrom": [[3.17, 4.11, 10.121], [4.468, 8.438, 10.053], [0.344, 5.976, 6.371], [9.718, 9.804, 5.559], [5.076, 2.125, 10.383], [4.152, 6.838, 8.058], [7.251, 0.693, 5.444], [9.21, 6.973, 11.229], [0.529, 8.757, 7.678], [5.945, 0.865, 10.975], [0.458, 9.596, 9.05], [3.5, 6.407, 6.631], [5.746, 6.994, 13.656], [6.832, 5.11, 6.921], [0.654, 3.058, 8.102], [5.507, 4.121, 6.789], [6.714, 10.455, 9.884], [9.376, 8.566, 11.372], [8.239, 5.484, 9.386], [6.113, 8.684, 8.063], [0.235, 8.784, 12.289], [4.086, 2.966, 9.354], [9.362, 5.459, 10.646], [4.323, 5.068, 6.174], [8.744, 4.402, 11.696], [1.696, 9.405, 11.829], [6.392, 7.595, 14.978], [5.189, 3.599, 8.297], [1.379, 1.991, 9.04], [5.562, 2.706, 5.917], [4.162, 6.602, 13.852], [8.28, 10.356, 7.647], [7.165, 1.343, 11.911], [6.818, 10.139, 8.33], [4.544, 0.043, 5.527], [1.391, 1.379, 17.062], [6.422, 4.296, 14.335], [4.852, 10.406, 11.732], [9.617, 9.187, 9.876], [5.759, 1.071, 6.081], [3.595, 9.379, 7.678], [5.681, 7.921, 12.307], [0.432, 5.08, 10.285], [9.48, 6.137, 7.3], [5.49, 4.89, 15.512], [8.721, 3.647, 7.651], [3.735, 7.748, 5.669], [1.645, 9.411, 10.183], [0.486, 8.895, 6.044], [1.186, 2.538, 10.549], [1.765, 4.356, 12.466], [1.92, 6.02, 6.848], [4.563, 8.34, 8.482], [9.337, 0.782, 13.464], [1.916, 9.595, 5.599], [2.99, 1.942, 8.701], [0.292, 7.362, 5.474], [4.533, 8.794, 11.608], [7.882, 0.259, 12.992], [8.717, 0.44, 6.176], [3.476, 9.358, 6.049], [0.119, 4.393, 5.892], [10.071, 3.192, 6.886], [1.648, 4.091, 10.913], [9.642, 1.796, 6.174], [0.574, 0.648, 8.674], [3.04, 8.544, 12.182], [1.743, 0.22, 12.752], [6.76, 0.04, 14.077], [8.234, 5.179, 7.788], [8.202, 9.349, 12.133], [5.866, 0.78, 7.677], [7.023, 5.846, 23.066], [8.566, 2.883, 19.391], [5.274, 6.959, 22.775], [5.273, 10.241, 20.384], [7.022, 4.473, 24.538], [3.206, 7.785, 15.238], [1.776, 3.182, 24.166], [3.49, 6.014, 20.999], [3.525, 4.473, 24.537], [7.077, 0.543, 20.959], [8.774, 8.432, 24.162], [0.782, 5.806, 17.054], [1.777, 9.688, 22.579], [9.348, 9.509, 15.784], [10.09, 1.655, 19.402], [5.075, 1.211, 19.016], [3.523, 5.846, 23.063], [3.523, 9.723, 24.538], [10.524, 0.599, 23.062], [10.524, 4.476, 24.538], [3.524, 2.032, 24.592], [7.024, 7.282, 24.591], [3.135, 1.809, 19.231], [1.775, 4.437, 22.582], [0.221, 10.028, 14.488], [10.695, 5.62, 20.922], [2.266, 6.03, 15.719], [5.181, 5.946, 18.861], [9.23, 7.846, 19.759], [8.772, 4.437, 22.583], [8.774, 3.182, 24.165], [1.872, 5.291, 18.573], [10.524, 2.034, 24.59], [3.523, 7.282, 24.588], [5.274, 1.711, 22.775], [10.524, 7.285, 24.59], [8.958, 10.312, 18.69], [6.792, 4.437, 17.754], [1.245, 2.731, 19.936], [8.772, 9.687, 22.578], [1.449, 8.563, 14.743], [10.245, 0.303, 20.908], [7.038, 5.748, 20.811], [4.092, 8.626, 19.939], [8.773, 6.962, 22.774], [1.349, 0.816, 15.537], [3.792, 3.512, 19.949], [8.474, 9.576, 20.522], [6.624, 8.607, 20.267], [4.418, 7.549, 16.793], [5.96, 6.273, 17.026], [7.024, 0.596, 23.065], [1.55, 0.418, 18.421], [3.386, 0.504, 20.879], [10.523, 9.725, 24.531], [1.775, 8.432, 24.162], [5.274, 9.684, 22.581], [1.775, 1.714, 22.775], [8.991, 5.903, 20.023], [9.153, 8.597, 17.533], [5.275, 4.435, 22.58], [7.025, 2.032, 24.591], [7.024, 9.723, 24.537], [5.274, 8.43, 24.164], [10.377, 4.527, 15.766], [8.774, 1.713, 22.774], [3.524, 0.596, 23.066], [2.05, 4.621, 20.36], [1.774, 6.962, 22.773], [5.197, 7.026, 20.424], [10.523, 5.848, 23.066], [5.275, 3.181, 24.164], [6.444, 4.326, 11.374], [3.168, 4.44, 14.458], [4.115, 9.607, 14.923], [0.355, 7.699, 17.37], [3.576, 0.954, 13.986], [10.416, 2.029, 17.376], [1.828, 9.021, 20.27], [9.932, 3.473, 13.688], [8.712, 3.615, 17.035], [6.159, 9.626, 15.969], [7.827, 3.711, 14.833], [7.56, 7.426, 17.399], [6.66, 5.667, 13.308], [5.602, 3.388, 13.281], [6.101, 3.735, 19.698], [2.698, 2.311, 17.256], [9.539, 5.348, 18.25]]}, "notes_on_the_results": {"known_limit": "Where our DFT code holds a lanthanide's 4f shell in the core, it uses pslibrary's PAW files with an added f projector. That projector was set by agreement with VASP, so a repeat in VASP isn't wholly independent. "}, "run_times": ["melt and quench of 2 cells with the learned potential PET-MAD, 64 runs (161 atoms): 2,015 to 6,331 s each on 4 vCPUs (AMD EPYC, Intel Xeon).", "r²SCAN relaxation in our DFT code, 127 runs (161 atoms): 126 to 974 s each on 16 vCPUs (AMD EPYC, Intel Xeon).", "HSE06 single point in our DFT code, 4 runs (161 atoms): 677 to 1,255 s each on 16 vCPUs (AMD EPYC, Intel Xeon)."]}